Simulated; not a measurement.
{"formula": "Sc2Zn16Ga", "space_group": "R3m", "property": "plasma frequency and Fermi velocity", "method": {"name": "r²SCAN", "program": "The DFT code and BoltzTraP2 26.3.1", "known_error": "In our tests on 28 metals, its plasma frequencies missed the measured ones by 13% in the median and were mostly too high, most of all in the magnets Fe and FeSn, at 1.7 and 2.6 times the measured."}, "notes": ["BoltzTraP2 interpolated the bands from 4879 irreducible k-points. The sums over the Fermi surface are at 300 K, without spin–orbit coupling. The plasma frequency is Drude's, unscreened. All electrons are taken to have one mean free path λ, which isn't calculated. Correlations that make electrons heavier are left out."], "structure": {"cell": {"a": 8.777, "c": 12.814}, "sites": [["Sc", "3a", 0, 0, 0], ["Sc", "3a", 0, 0, 0.3373], ["Zn", "3a", 0, 0, 0.5708], ["Zn", "9b", 0.1623, 0.8377, 0.1559], ["Zn", "9b", 0.1644, 0.8356, 0.5017], ["Zn", "9b", 0.174, 0.826, 0.8476], ["Zn", "18c", 0, 0.3074, 0.6682], ["Ga", "3a", 0, 0, 0.7706]], "relaxed_in": "r²SCAN", "starting_structure": "a calculated one from the Alexandria database"}, "values": {"plasma_frequency_eV": 4.18, "rms_fermi_velocity_1e5_m_per_s": 7.03, "resistivity_times_mean_free_path_1e-16_ohm_m2": 20.8, "lowest_plasma_frequency_eV": 4.01, "highest_plasma_frequency_eV": 4.5, "resistivity_times_mean_free_path_along_best_axis_1e-16_ohm_m2": 18.6, "resistivity_times_mean_free_path_along_worst_axis_1e-16_ohm_m2": 22.0}, "ground_state": {"method": "r²SCAN", "program": "dft", "energy_above_hull_meV_per_atom": 7, "magnetic_order": "none"}, "notes_on_the_results": {"notes": ["The plasma frequency is 4.01 eV in the ab plane and 4.50 along c, with a root mean square of 4.18. On their own k-mesh, these sums have 0.20 states per eV and atom at the Fermi level.", "The resistivity times λ is 22.0 × 10⁻¹⁶ Ω m² in the ab plane and 18.6 along c, with a harmonic mean of 20.8."]}, "run_times": {"this_property": ["r²SCAN single point with band energies, 13 runs (19 atoms, 175 k-points): from 16 s (bands at 44 k-points) to 5.3 min (bands at 1,794 k-points) on 16 vCPUs (AMD EPYC), summing to 25 min.", "BoltzTraP2, band interpolation and Boltzmann transport, 5 runs (19 atoms): from 4 s (5 bands, 44 irreducible k-points) to 19 s (6 bands, 1,794 irreducible k-points) on 4 vCPUs (Intel Xeon), summing to 39 s.", "BoltzTraP2, band interpolation and Boltzmann transport (19 atoms, 6 bands, 4,879 irreducible k-points): 94 s on 32 vCPUs (Intel Xeon).", "Together these used 7.7 vCPU-hours."]}}